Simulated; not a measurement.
{"film": "amorphous In–Si oxide (In:Si = 5:1)", "defect": "an oxygen vacancy", "series": "Oxygen vacancies in amorphous In–Si oxide (In:Si = 5:1), from site to site", "method": "Plane-wave PAW DFT in our DFT code, at the one k-point (¼, ¼, ¼) and at the film's own fixed lattice. r²SCAN found the structures, with the middle of a smooth cutoff at 330 eV in the searches and then at 540 eV. HSE06, DD-PBE0 and HISS are single points at those structures, at 510 eV. DD-PBE0 has 1/ε∞ = 0.274 of exact exchange, by the film's calculated ε∞, and HISS is a double range-separated hybrid. An even number of electrons was relaxed without spin, and then tested for a lower magnetic state in r²SCAN, but in the hybrids only at saddles with a narrow gap. \"HSE06, relaxed\" is no single point, but has each structure converged again in HSE06. At each charge DFT relaxed starting structures about the site, and for a full shell that stayed there a learned potential proposed more. The lowest form at the site was taken, which needn't be the lowest in the cell. Where hops were searched, it then settled, step by step, into any lower minimum that it reaches with its electrons kept, either over less than 0.2 eV or, if that minimum is no hop away, by a way no higher than its lowest hop. Values are for the settled form unless they say otherwise. A vacancy lies at that O site of the perfect film which is left over when all O are matched to those by the least movement, so it can move while trapped electrons stay on some of the same metals. An ionised one often settles at another site, and its main level then includes that move. Annealing, which wasn't done, would let an ionised one find lower sites and the glass close up further about it, and so raise its levels. Where no other start held two electrons, some moved metals or an O by 1 to 3 Å to make room for them, and how fast such a form arises is unknown. A formation energy has the Fermi level at the conduction edge, counts O from ½O₂ and H from ½H₂ at rest, and has Kumagai and Oba's correction for a charge's images. A level (q/q′) is the Fermi level at which those charges tie. Levels are counted from the same method's conduction edge in the perfect cell, with its atoms at rest, so a negative one is in the gap and a positive one in the band. That edge is at Γ, from a 2×2×2 mesh. Electrons that spread over more than a quarter of the atoms are the band's, and give no value. Atoms' shares and charges, lengths and harmonic wavenumbers are r²SCAN's. A free energy adds the ideal gas and three modes for each atom that comes or goes, and no other change in the film's vibrations or edges. To see whether the glass itself had relaxed, each full shell's form was undone, with any missing O put back in the best of up to 25 holes. A form one hop away wasn't, and may include such a gain. It's the end of one of the lowest few hops, and others may end lower. A metal counts as bonded to O and to H within 2.65 and 2.45 Å for In and 2.15 and 1.95 Å for Si. A bond to O is broken or made if it passes that by 0.15 Å on both sides. Coordinates are in Å from the O, the vacant site, the H or the middle of two H.", "film's_making": "The film is modelled by 6 cubic and periodic cells of 155 atoms, with no surface and no hydrogen of their own. They're fully oxidised (In at +3, Si at +4), so no cation dopes them, and they have no carriers. A learned potential cooled each from a melt, at 30 K/ps from 1,900 to 700 K, at no pressure. Its cations began mixed at random, and cells so small can't show whether they would separate. r²SCAN relaxed the cells to zero pressure, though a cube keeps a shear stress, mostly of 1 to 2 GPa, and aged them: it put a vacancy (neutral, and +2) or a proton at each O, or a hydride beside each metal atom, relaxed, undid that and relaxed again, and kept forms that were over 0.04 eV lower with no O–O or metal–metal bond. A wider search can still find lower ones. A sputtered or ALD film isn't made so, and its structure may differ.", "known_errors": "A random sample of defects was repeated, across some tens of amorphous oxides of In or Sn with various other cations. At the same structures, 34 r²SCAN levels differed in VASP by 0.03 eV, and 70 formation energies by 0.05 (root mean squares; 2 and 4% of the gap). From each method's conduction edge, 136 levels lay on average 0.53 eV higher in r²SCAN than in the RPA with G₀W₀'s edge, and 0.38 higher in HSE06 (20 and 14% of G₀W₀'s gap). DD-PBE0's and HISS's differed from the RPA's by 2 and 4% of it (root mean squares), though their gaps are 19 and 23% wider. None of those was a one-electron level, or that of a hydroxyl's own search. The following tests are of the same methods in amorphous In–Ga–Zn oxides, and not in this film. At 34 sites r²SCAN's search was repeated with twice the effort and another seed. Of their 60 forms, 49 kept their energy within 0.05 eV. Seven came out lower, by up to 0.4 eV (about 30% of r²SCAN's gap), and four higher, by up to 0.75. Forms in five compositions were relaxed again in cells eight times as large, in r²SCAN at the lower cutoff and with no new search. Some bare vacancies then gave their electrons to the band, and fell by 0.4 to 1.5 eV (30% of r²SCAN's gap or more), so the small cell can hold forms that a film wouldn't. They were all three neutral ones whose filled level lay within 0.3 eV of the conduction edge, three of 13 from there to 0.7, and seven of nine at +1 within 0.6, but none of 13 deeper forms. With electrons kept at the defect, 39 levels moved by 0.05 eV (root mean square; 4% of that gap), and 81 formation energies by 0.06, but 20 others, in which more than five atoms move over 0.5 Å, by 0.18 (15%). Where the ionised vacancy barely stays at its site, how far it settles depends on the search. ", "lab_check": "Nothing that this method gives for defects in this film has been checked against measurements. Against six measured amorphous oxides with Sn or Mg, HSE06's gaps were on average 31% too narrow, and HISS's and DD-PBE0's 12 and 15% off (root mean squares). What follows is of the same method in oxides of In, Ga and Zn alone. We found no measured thermodynamic level or formation energy of this defect in an amorphous film, so those and their trends with composition are unchecked. In crystalline ZnO, each method makes the vacancy deep, with no stable +1 charge, as is observed. Its filled level's depth there was 32% (1.0 eV) less than its absorption peak's energy in HSE06, which misses our bar of 0.8 eV, and 9 to 11% less in DD-PBE0 and HISS. With no bar set, 53 neutral vacancies' filled levels in amorphous InGaZnO₄ were compared with the mean optical depths of states in two sorts of transistor, which were put down to vacancies only by comparison with DFT. On average HSE06's were 17 and 31% too shallow, DD-PBE0's 36 and 13% too deep, and HISS's within 15%. HSE06's gap of amorphous InGaZnO₄ is 21% under measured ones, and DD-PBE0's and HISS's are 8 to 9% over.", "cell": {"atoms": "In50 Si10 O95", "side_Å": 12.71, "film's_density_g/cm³": 6.14}, "site": "cell 2, site 101 (In2Si), an O that was chosen at random, apart from its cell's others, but its defect then led to a lower form of the cell, in which it needn't be a typical one", "that_O_in_the_perfect_film": {"its_metals_(and_how_many_O_each_has)": "Si at 1.63 Å (4 O), In at 2.11 Å (5 O), In at 2.23 Å (6 O)", "Bader_charge_e": -1.5, "electron's_potential_energy_over_the_mean_at_O_eV": -0.16, "atoms_within_3.5_Å_xyz": "O 0.00 0.00 0.00; Si 1.39 0.05 0.85; In -1.33 1.42 0.82; In -1.59 -1.28 -0.88; O 1.74 1.62 1.15; O 2.60 -0.50 -0.07; O -1.91 -1.43 1.28; O 1.25 -0.70 2.29; O -0.74 2.59 -0.95; O -2.76 0.59 -0.53; O -1.46 -0.46 -2.88; O -1.06 1.15 2.90"}, "cell's_gap_eV": {"r²SCAN": 1.44, "HSE06": 2.42, "DD-PBE0": 3.34, "HISS": 3.36, "HSE06, relaxed": 2.45}, "calculated_static_permittivity_in_the_correction": 13.7, "charges": [{"charge": "+2", "starting_structures": "27, of which 7 went to another place or bonding", "has_settled_at_another_O_site": {"its_metals_(and_how_many_O_each_has)": "In at 2.10 Å (6 O), In at 2.14 Å (6 O), In at 2.16 Å (6 O), In at 2.25 Å (6 O)", "Bader_charge_e": -1.29, "electron's_potential_energy_over_the_mean_at_O_eV": 0.3}, "from_the_chosen_site_Å": 5.37, "film's_change": {"furthest_move": "O by 2.87 Å", "move_over_0.5_Å": "4 O", "bonds_broken": "4 In–O", "bonds_made": "2 In–O and 1 Si–O"}, "atoms_within_3.5_Å_xyz": "O 1.04 0.60 -1.51; In 1.54 -0.99 1.20; In -1.86 0.21 1.24; In -0.48 -1.77 -1.33; O -0.13 -0.35 2.25; O -1.96 1.32 -0.51; In 1.28 2.21 -0.18; O 0.81 -2.56 0.05; O -2.38 -1.50 0.07; O 2.24 1.07 1.36; O -1.43 -0.56 -2.65; In -0.53 1.49 -2.73; O 3.28 -0.93 -0.15; O -0.24 3.23 -1.20", "formation_energy_eV": {"r²SCAN": 2.25, "HSE06": 2.37, "DD-PBE0": 3.22, "HISS": 3.48, "HSE06, relaxed": 2.42}, "of_which_the_images'_correction_in_r²SCAN_eV": 0.41, "a_lower_form_one_hop_away": {"hop": "the vacancy moves", "barrier_in_r²SCAN_eV": 0.42, "formation_energy_eV": {"r²SCAN": 2.13, "HSE06": 2.21, "DD-PBE0": 3.05, "HISS": 3.26, "HSE06, relaxed": 2.28}}, "formation_energy_at_the_chosen_site,_before_it_settles_eV": {"r²SCAN": 2.74, "HSE06": 3.05, "DD-PBE0": 3.9, "HISS": 4.31, "HSE06, relaxed": 3.19}}, {"charge": "+1", "starting_structures": "3, of which 1 gave electrons to the conduction band", "trapped_electrons": {"of_the_highest_filled_level": "In with 5 O has 20% (and gains 0.34 e), Si with 3 O has 17% (and gains 0.41 e)", "closest_of_those_metals": "In–Si at 2.95 Å, against 3.05 in the perfect film"}, "film's_change": {"furthest_move": "O by 0.99 Å", "move_over_0.5_Å": "3 O", "bonds_broken": "2 In–O", "bonds_made": "1 In–O"}, "trapped_electrons'_Kohn–Sham_level_eV": {"r²SCAN": -0.86, "HSE06": -1.43, "DD-PBE0": -2.28, "HISS": -2.08, "HSE06, relaxed": -1.46}, "formation_energy_eV": {"r²SCAN": 4.68, "HSE06": 4.76, "DD-PBE0": 5.22, "HISS": 5.61, "HSE06, relaxed": 4.79}, "of_which_the_images'_correction_in_r²SCAN_eV": 0.1}, {"charge": "0", "starting_structures": "29, of which 5 gave electrons to the conduction band", "trapped_electrons": {"of_the_highest_filled_level": "In with 4 O has 20% (and gains 0.60 e), Si with 3 O has 18% (and gains 0.70 e)", "closest_of_those_metals": "In–Si at 2.63 Å, against 3.05 in the perfect film"}, "film's_change": {"furthest_move": "O by 1.00 Å", "move_over_0.5_Å": "3 O", "bonds_broken": "2 In–O", "bonds_made": "1 In–O"}, "atoms_within_3.5_Å_xyz": "Si 1.22 0.15 0.99; In -1.13 1.30 0.78; O 2.16 0.12 -0.32; O 0.99 -1.29 1.64; In -1.81 -1.36 -0.95; O -1.92 -1.36 1.21; O -2.73 0.57 -0.61; O -0.69 2.57 -1.07; O 1.80 1.25 2.08; O -1.46 -0.52 -2.92; O -1.10 1.18 3.01; O 1.09 -2.31 -2.36", "trapped_electrons'_Kohn–Sham_level_eV": {"r²SCAN": -0.73, "HSE06": -1.32, "DD-PBE0": -2.16, "HISS": -1.89, "HSE06, relaxed": -1.39}, "formation_energy_eV": {"r²SCAN": 4.3, "HSE06": 4.11, "DD-PBE0": 4.18, "HISS": 4.6, "HSE06, relaxed": 4.11}, "a_lower_form_one_hop_away": {"hop": "the vacancy moves", "barrier_in_r²SCAN_eV": 1.74, "formation_energy_eV": {"r²SCAN": 4.0, "HSE06": 3.88, "DD-PBE0": 3.94, "HISS": 4.38, "HSE06, relaxed": 3.86}}}], "level_(+2/0)_from_the_conduction_edge_eV": {"r²SCAN": 1.02, "HSE06": 0.87, "DD-PBE0": 0.48, "HISS": 0.56, "HSE06, relaxed": 0.84}, "that_level_with_the_lower_forms_one_hop_away_eV": {"r²SCAN": 0.93, "HSE06": 0.83, "DD-PBE0": 0.45, "HISS": 0.56, "HSE06, relaxed": 0.79}, "stable_charge_at_the_conduction_edge,_before_any_hop": {"r²SCAN": "+2", "HSE06": "+2", "DD-PBE0": "+2", "HISS": "+2", "HSE06, relaxed": "+2"}, "those_methods_agree_on_it": true, "levels_with_every_charge_at_the_chosen_site_eV": {"(+2/0)": {"r²SCAN": 0.78, "HSE06": 0.53, "DD-PBE0": 0.14, "HISS": 0.15, "HSE06, relaxed": 0.46}, "(+2/+1)": {"r²SCAN": 1.94, "HSE06": 1.71, "DD-PBE0": 1.32, "HISS": 1.3, "HSE06, relaxed": 1.6}, "(+1/0)": {"r²SCAN": -0.38, "HSE06": -0.65, "DD-PBE0": -1.04, "HISS": -1.01, "HSE06, relaxed": -0.69}}, "correlation_energy_U_there,_the_second_electron's_level_less_the_first's_eV": {"r²SCAN": -2.32, "HSE06": -2.36, "DD-PBE0": -2.36, "HISS": -2.31, "HSE06, relaxed": -2.28}, "notes": ["Adding this defect and undoing it lowered the cell by 1.15 eV in r²SCAN, so the search began again from the lower cell, in which the chosen O may have moved, and all values are counted from that."], "note_on_the_runs": "A run of rough relaxations has up to four, with the time of all and the steps of the longest.", "run_times": ["rough r²SCAN relaxations of a search, in our DFT code, 85 runs (154 to 155 atoms): 53 to 2,434 s each on 4 vCPUs (AMD EPYC, Intel Xeon).", "relaxations with a learned potential, and not DFT, 6 runs (154 atoms): 6 to 10 s each on one shared H100.", "r²SCAN relaxation and single point, in our DFT code, 7 runs (154 to 155 atoms): 164 to 513 s each on 8 vCPUs (AMD EPYC, Intel Xeon).", "single points in HSE06, DD-PBE0, HISS, with the search for lower states, in our DFT code, 5 runs (154 to 155 atoms): 39 to 161 s each on one H100.", "HSE06 relaxation and single point, in our DFT code, 5 runs (154 to 155 atoms): 20 to 55 s each on one H100.", "the molecule O₂ in each method, in our DFT code (2 atoms): 195 s on 8 vCPUs (AMD EPYC).", "r²SCAN force constants by finite differences, in our DFT code (155 atoms): 686 s on 8 vCPUs (Intel Xeon).", "single points in r²SCAN, HSE06, DD-PBE0, HISS, with the search for lower states, in our DFT code (155 atoms): 136 s on one H100.", "single points in HSE06, with the search for lower states, in our DFT code (155 atoms): 34 s on one H100."]}